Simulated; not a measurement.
{"formula": "InGeS3", "space_group": "P-31m", "property": "vacancy", "of": {"defect": "S vacancy", "charge": 0}, "method": {"name": "r²SCAN+rVV10 supercell, relaxed in a fixed cell", "program": "dft", "known_error": "In 25 pure metals the vacancy's energy was 0.3 eV from the measured one on average and up to 1.1 eV off, and five vacancies other than O's in compounds with a gap were 0.2 to 1.1 eV too low; no alloy or metallic compound was checked, and of magnetic compounds only two oxides, whose O vacancies were 0.3 and 0.9 eV too high."}, "notes": ["It is in a supercell of 60 atoms that repeats every 10.9 Å.", "In the compound the chemical potential of S is at most its element's, and wherever it is lower, the vacancy costs less by as much.", "Only the neutral defect was calculated, though in a crystal with a gap a charged one may cost less.", "The remaining notes are on the crystal's structure and ground state.", "The gap in r²SCAN+rVV10 is typically 20 to 30% too narrow, by our tests."], "caution": "The crystal's structure or ground state is in some doubt; see the notes after the results.", "structure": {"cell": {"a": 6.298, "c": 6.549}, "sites": [["In", "2c", "1/3", "2/3", 0], ["Ge", "2e", 0, 0, 0.1782], ["S", "6k", 0.3433, 0, 0.2581]], "relaxed_in": "r²SCAN+rVV10", "starting_structure": "a calculated one from the Alexandria database"}, "values": {"formation_energy_with_its_atom_put_in_its_element_eV": 1.69, "the_same_with_no_atom_moved_eV": 2.52, "element_as": "orthorhombic S₈ (space group Fddd)", "change_of_net_moment_muB": 0.0}, "ground_state": {"method": "r²SCAN+rVV10", "program": "dft", "energy_above_hull_meV_per_atom": 6, "magnetic_order": "none"}, "notes_on_the_results": {"notes": ["Relaxing moves the nearest atom, Ge, by 0.33 Å inwards.", "The crystal's gap in r²SCAN+rVV10 is 1.44 eV, and the vacancy leaves no level deep in it, and no free electrons or holes. Its filled levels lie up to about 0.1 eV above the valence band, so any electrons that it frees lie there or lower.", "A learned potential (PET-OMat) gave DFT its first guess, and found no other low minimum by pushing the atoms around this vacancy. From the undistorted crystal, DFT reached the same energy.", "The remaining notes are on the crystal's structure and ground state.", "The crystal lies 6 meV per atom above another structure of this formula, one from our own calculations in space group R-3."]}, "run_times": {"this_property": ["The learned potential PET-OMat, relaxations of a supercell with a vacancy (59 atoms, 1 defect position): 63 s on 16 vCPUs (AMD EPYC).", "r²SCAN+rVV10 relaxation in a fixed cell, 3 runs (9 k-points): from 31 s (60 atoms, 6 steps) to 65 s (59 atoms, 9 steps) on 16 vCPUs (AMD EPYC), summing to 2.3 min.", "r²SCAN+rVV10 single point, 6 runs (59 atoms): from 18 s (9 k-points) to 44 s (9 k-points, spin-polarised) on 16 vCPUs (AMD EPYC), summing to 3.5 min.", "r²SCAN+rVV10 single point, 2 runs (10 atoms): 10 s (108 k-points) and 15 s (54 k-points) on 4 vCPUs (AMD EPYC).", "Together these used 1.9 vCPU-hours.", "Its runs, timed or not, include those on the perfect crystal, but not any shared ones behind its element's energy."]}}